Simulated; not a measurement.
{"material": "monolayer InSe on NbS₂", "family": "contacts to monolayer semiconductors", "design": {"channel": "InSe", "contact": "NbS2", "face": null}, "system": "monolayer InSe on NbS₂", "channel": "InSe", "contact": "NbS₂", "contact_structure": "2H", "contact_face": "(0001)", "method": "One unstrained sheet on a slab of the contact, relaxed in r²SCAN+rVV10 by our DFT code, with 0.1 eV of Gaussian smearing, from a structure that the learned potential PET-MAD had chosen and relaxed. The free sheet's HSE06 band edges, with spin–orbit shifts from r²SCAN in VASP, are placed by the electrostatic potential at the sheet's innermost atoms. The values are the cells' weighted mean.", "check_against_measurements": {"summary": "Against published spectra of 18 monolayers on clean conductors (such as those of Bruix et al.), hole barriers were 0.20 eV off (root mean square, and 0.64 at worst), and the change from one channel to another 0.13 eV off, while three monolayer transistors' electron barriers (Xing et al. and Liu et al.) were 0.16 to 0.63 eV under the calculated ones. The change from one contact to another is much less sure: in those spectra it was 0.23 eV off, no better than predicting no change (0.20), and in devices, mostly of thicker flakes that were calculated as one sheet, it was 0.34 eV off against 0.42, a gain that rests on one laboratory's series, with only 5 of 14 large calculated changes measured at half their size or more. One more measured contact gave no result, as its relaxation didn't settle. A later comparison, with one spectrum each of MoSSe, WSSe, PtTe₂, phosphorene, arsenene and PbI₂ (such as that of Sakano et al.), was worse: their hole barriers were 0.38 eV off (0.73 for phosphorene), and a change of channel 0.41 eV, against 0.73 for predicting none. Beyond those, only the dichalcogenides of Mo and W, PtSe₂, InSe and GaSe were compared. The other properties, the metallic compounds and most of the other contacts weren't.", "properties": {"electron barrier": {"bar": "missed, with an error of 0.23 eV in a change of contact in spectra, against 0.20 for predicting no change, though it met the bar in devices and, over all the spectra, for a change of channel", "least_change_taken_as_resolved": "0.45 eV"}, "hole barrier": {"bar": "missed, with an error of 0.23 eV in a change of contact in spectra, against 0.20 for predicting no change, though it met the bar in devices and, over all the spectra, for a change of channel", "least_change_taken_as_resolved": "0.45 eV"}}, "failed": {"a barrier's change between two contacts, against spectra": "an error in a change of 0.23 eV, against a bar of 0.40 and 0.20 for predicting no change, though it beat that against devices"}}, "limits": "This is an ideal, clean and static contact to an undoped sheet, unlike a metal that is evaporated straight onto one. The free sheet's edges are moved rigidly, which leaves out the contact's screening of the gap and the mixing of their states. Barriers read from transistors can be far lower. Only pure Fe, Co and Ni have spin, and no charge density wave is looked for, though a contact's free top layer can relax into one. The sheet can shift one thin slab's work function by up to about 0.3 eV.", "definitions": "The electron barrier is the sheet's conduction edge less the Fermi level, and the hole barrier the Fermi level less its valence edge. The spacing is between the two facing planes of atoms. The work of separation parts the two without letting either relax.", "free_sheet": {"structure": "GaSe type", "lattice_A": [4.007, 4.007], "ionisation_energy_eV": 6.473, "electron_affinity_eV": 4.061}, "values": {"electron_barrier_eV": 1.814, "hole_barrier_eV": 0.598, "work_function_of_slab_underside_eV": 6.295, "vacuum_level_change_on_adding_sheet_eV": -0.422, "rigid_work_of_separation_J_per_m2": 0.259, "spacing_between_outer_planes_A": 3.267}, "cells": [{"contact_thickness": "2 layers", "contact_strains": [-0.0014, -0.0014], "area_A2": 125.15, "weight": 1, "values": {"electron_barrier_eV": 1.814, "hole_barrier_eV": 0.598, "work_function_of_slab_underside_eV": 6.295, "vacuum_level_change_on_adding_sheet_eV": -0.422, "rigid_work_of_separation_J_per_m2": 0.259, "spacing_between_outer_planes_A": 3.267}, "largest_force_eV_per_A": 0.022, "structure_from_learned_potential": {"cell_A": [[12.021, 0.0, 0.0], [-6.011, 10.411, 0.0], [0.0, 0.0, 31.903]], "symbols": ["In", "In", "Se", "Se", "In", "In", "Se", "Se", "In", "In", "Se", "Se", "In", "In", "Se", "Se", "In", "In", "Se", "Se", "In", "In", "Se", "Se", "In", "In", "Se", "Se", "In", "In", "Se", "Se", "In", "In", "Se", "Se", "S", "S", "S", "S", "S", "S", "S", "S", "S", "S", "S", "S", "S", "Nb", "Nb", "Nb", "Nb", "Nb", "Nb", "Nb", "Nb", "Nb", "Nb", "Nb", "Nb", "Nb", "S", "S", "S", "S", "S", "S", "S", "S", "S", "S", "S", "S", "S", "S", "S", "S", "S", "S", "S", "S", "S", "S", "S", "S", "S", "S", "Nb", "Nb", "Nb", "Nb", "Nb", "Nb", "Nb", "Nb", "Nb", "Nb", "Nb", "Nb", "Nb", "S", "S", "S", "S", "S", "S", "S", "S", "S", "S", "S", "S", "S"], "positions_A": [[4.326, 6.753, 23.606], [4.332, 6.749, 20.805], [4.333, 9.064, 24.903], [4.338, 9.059, 19.529], [2.334, 10.224, 23.609], [2.344, 10.218, 20.808], [2.32, 12.542, 24.891], [2.326, 12.528, 19.53], [0.323, 13.699, 23.588], [0.324, 13.695, 20.784], [0.324, 16.008, 24.888], [0.32, 16.019, 19.53], [8.337, 6.757, 23.6], [8.336, 6.76, 20.799], [8.349, 9.071, 24.89], [8.348, 9.078, 19.535], [6.336, 10.219, 23.609], [6.337, 10.212, 20.808], [6.335, 12.536, 24.895], [6.327, 12.517, 19.535], [4.33, 13.692, 23.607], [4.328, 13.677, 20.807], [4.331, 16.01, 24.889], [4.326, 15.997, 19.552], [12.347, 6.748, 23.594], [12.358, 6.74, 20.791], [12.35, 9.06, 24.888], [12.374, 9.06, 19.534], [10.353, 10.222, 23.592], [10.362, 10.222, 20.79], [10.347, 12.536, 24.882], [10.35, 12.531, 19.515], [8.337, 13.683, 23.593], [8.342, 13.672, 20.79], [8.335, 15.996, 24.887], [8.351, 15.985, 19.533], [-0.073, 0.039, 16.321], [3.153, 0.829, 16.309], [0.848, 3.267, 16.281], [-1.452, 5.658, 16.214], [-3.771, 8.018, 16.268], [6.396, 1.645, 16.317], [4.076, 4.053, 16.316], [1.744, 6.47, 16.265], [-0.561, 8.835, 16.257], [9.655, 2.463, 16.29], [7.345, 4.846, 16.284], [5.005, 7.248, 16.319], [2.686, 9.66, 16.316], [1.305, 1.374, 14.75], [4.544, 2.176, 14.76], [2.242, 4.588, 14.729], [-0.073, 6.99, 14.662], [-2.402, 9.384, 14.718], [7.788, 2.968, 14.742], [5.474, 5.38, 14.754], [3.165, 7.792, 14.744], [0.847, 10.186, 14.744], [-0.994, 3.772, 14.692], [-3.314, 6.173, 14.679], [6.392, 8.582, 14.746], [10.098, 0.572, 14.754], [-0.084, 0.04, 13.196], [3.151, 0.854, 13.191], [0.863, 3.235, 13.169], [-1.465, 5.635, 13.121], [-3.792, 8.056, 13.159], [6.383, 1.64, 13.197], [4.092, 4.039, 13.195], [1.799, 6.448, 13.156], [-0.546, 8.874, 13.153], [9.621, 2.422, 13.174], [7.302, 4.824, 13.172], [5.01, 7.243, 13.195], [2.694, 9.652, 13.194], [-0.462, 1.869, 10.117], [2.774, 2.669, 10.117], [0.462, 5.072, 10.117], [-1.849, 7.474, 10.117], [-4.161, 9.877, 10.117], [6.011, 3.47, 10.117], [3.699, 5.873, 10.117], [1.387, 8.275, 10.117], [5.086, 0.267, 10.117], [9.247, 4.271, 10.117], [6.935, 6.674, 10.117], [4.624, 9.076, 10.117], [8.322, 1.068, 10.117], [1.387, 1.335, 8.564], [4.624, 2.136, 8.564], [2.312, 4.538, 8.564], [0.0, 6.941, 8.564], [-2.312, 9.343, 8.564], [7.86, 2.936, 8.564], [5.548, 5.339, 8.564], [3.236, 7.741, 8.564], [0.925, 10.144, 8.564], [-0.925, 3.737, 8.564], [-3.236, 6.14, 8.564], [6.473, 8.542, 8.564], [10.172, 0.534, 8.564], [-0.462, 1.869, 7.0], [2.774, 2.669, 7.0], [0.462, 5.072, 7.0], [-1.849, 7.474, 7.0], [-4.161, 9.877, 7.0], [6.011, 3.47, 7.0], [3.699, 5.873, 7.0], [1.387, 8.275, 7.0], [5.086, 0.267, 7.0], [9.247, 4.271, 7.0], [6.935, 6.674, 7.0], [4.624, 9.076, 7.0], [8.322, 1.068, 7.0]]}, "structure_after_dft": {"cell_A": [[12.021, 0.0, 0.0], [-6.011, 10.411, 0.0], [0.0, 0.0, 31.903]], "symbols": ["In", "In", "Se", "Se", "In", "In", "Se", "Se", "In", "In", "Se", "Se", "In", "In", "Se", "Se", "In", "In", "Se", "Se", "In", "In", "Se", "Se", "In", "In", "Se", "Se", "In", "In", "Se", "Se", "In", "In", "Se", "Se", "S", "S", "S", "S", "S", "S", "S", "S", "S", "S", "S", "S", "S", "Nb", "Nb", "Nb", "Nb", "Nb", "Nb", "Nb", "Nb", "Nb", "Nb", "Nb", "Nb", "Nb", "S", "S", "S", "S", "S", "S", "S", "S", "S", "S", "S", "S", "S", "S", "S", "S", "S", "S", "S", "S", "S", "S", "S", "S", "S", "S", "Nb", "Nb", "Nb", "Nb", "Nb", "Nb", "Nb", "Nb", "Nb", "Nb", "Nb", "Nb", "Nb", "S", "S", "S", "S", "S", "S", "S", "S", "S", "S", "S", "S", "S"], "positions_A": [[4.332, 6.751, 23.556], [4.331, 6.75, 20.769], [4.337, 9.059, 24.841], [4.342, 9.058, 19.485], [2.343, 10.222, 23.558], [2.352, 10.223, 20.772], [2.325, 12.536, 24.832], [2.322, 12.532, 19.491], [0.326, 13.694, 23.547], [0.32, 13.696, 20.759], [0.324, 16.004, 24.83], [0.319, 16.015, 19.49], [8.334, 6.756, 23.557], [8.324, 6.764, 20.772], [8.35, 9.069, 24.83], [8.349, 9.081, 19.503], [6.337, 10.216, 23.56], [6.334, 10.214, 20.774], [6.337, 12.53, 24.834], [6.325, 12.519, 19.494], [4.333, 13.684, 23.558], [4.325, 13.675, 20.773], [4.332, 16.004, 24.82], [4.324, 16.004, 19.53], [12.355, 6.746, 23.556], [12.361, 6.742, 20.772], [12.358, 9.062, 24.826], [12.374, 9.06, 19.509], [10.355, 10.222, 23.552], [10.363, 10.227, 20.766], [10.351, 12.533, 24.83], [10.351, 12.53, 19.478], [8.342, 13.676, 23.551], [8.342, 13.663, 20.764], [8.344, 15.991, 24.826], [8.347, 15.979, 19.504], [-0.006, 0.005, 16.274], [3.215, 0.806, 16.244], [0.934, 3.235, 16.224], [-1.387, 5.611, 16.164], [-3.717, 7.984, 16.214], [6.447, 1.603, 16.25], [4.153, 4.017, 16.251], [1.827, 6.438, 16.206], [-0.507, 8.815, 16.195], [9.716, 2.411, 16.239], [7.401, 4.784, 16.227], [5.071, 7.202, 16.262], [2.743, 9.624, 16.26], [1.342, 1.325, 14.689], [4.603, 2.143, 14.691], [2.319, 4.562, 14.671], [0.003, 6.964, 14.634], [-2.369, 9.358, 14.663], [7.864, 2.906, 14.681], [5.539, 5.363, 14.688], [3.255, 7.786, 14.683], [0.932, 10.153, 14.678], [-0.928, 3.702, 14.655], [-3.272, 6.135, 14.648], [6.426, 8.563, 14.691], [10.174, 0.513, 14.697], [-0.013, 0.006, 13.125], [3.214, 0.827, 13.13], [0.94, 3.215, 13.122], [-1.397, 5.6, 13.105], [-3.733, 8.009, 13.117], [6.44, 1.607, 13.132], [4.164, 4.009, 13.132], [1.859, 6.427, 13.112], [-0.496, 8.84, 13.113], [9.696, 2.387, 13.121], [7.375, 4.776, 13.123], [5.078, 7.203, 13.126], [2.756, 9.625, 13.123], [-0.462, 1.869, 10.206], [2.774, 2.669, 10.206], [0.462, 5.072, 10.206], [-1.849, 7.474, 10.206], [-4.161, 9.877, 10.206], [6.011, 3.47, 10.206], [3.699, 5.873, 10.206], [1.387, 8.275, 10.206], [5.086, 0.267, 10.206], [9.247, 4.271, 10.206], [6.935, 6.674, 10.206], [4.624, 9.076, 10.206], [8.322, 1.068, 10.206], [1.387, 1.335, 8.659], [4.624, 2.136, 8.659], [2.312, 4.538, 8.659], [0.0, 6.941, 8.659], [-2.312, 9.343, 8.659], [7.86, 2.936, 8.659], [5.548, 5.339, 8.659], [3.236, 7.741, 8.659], [0.925, 10.144, 8.659], [-0.925, 3.737, 8.659], [-3.236, 6.14, 8.659], [6.473, 8.542, 8.659], [10.172, 0.534, 8.659], [-0.462, 1.869, 7.097], [2.774, 2.669, 7.097], [0.462, 5.072, 7.097], [-1.849, 7.474, 7.097], [-4.161, 9.877, 7.097], [6.011, 3.47, 7.097], [3.699, 5.873, 7.097], [1.387, 8.275, 7.097], [5.086, 0.267, 7.097], [9.247, 4.271, 7.097], [6.935, 6.674, 7.097], [4.624, 9.076, 7.097], [8.322, 1.068, 7.097]]}}], "notes_on_the_results": {"notes": ["the contact's top layer has distorted, by up to 0.07 Å, as in a charge density wave that fits this cell or by the sheet's pull, while the slab's bottom was held flat, so the barriers and the step in the vacuum level include any change that this makes in the contact"]}, "run_times": ["starting structure from the learned potential PET-MAD (114 atoms): 46 s on 16 vCPUs (AMD EPYC).", "r²SCAN+rVV10 relaxation in our DFT code (114 atoms): 677 s on 60 vCPUs (AMD EPYC).", "r²SCAN+rVV10 single point in our DFT code (114 atoms): 163 s on 60 vCPUs (AMD EPYC).", "r²SCAN+rVV10 single points on the whole and its two parts in our DFT code (114 atoms): 224 s on 60 vCPUs (AMD EPYC)."]}